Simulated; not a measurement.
{"formula": "ZnSnO3", "space_group": "R-3c", "property": "elastic stiffness", "method": {"name": "r²SCAN, from the stresses under strains of about 1% with the atoms relaxed, at 0 K", "program": "dft", "known_error": "In our tests of r²SCAN on semiconductors and insulators without moments, the bulk modulus was typically 6% from the measured one (167 crystals), and the shear modulus 4%, mostly too high (57)."}, "notes": ["The constants are the independent ones, in Voigt's notation, with x along a and y in the plane of a and b.", "The first three moduli are a polycrystal's, as Hill's means of Reuss's and Voigt's bounds, and they give the sound speeds and the Debye temperature. The hydrostatic bulk modulus is a single crystal's, in the limit of zero pressure. The minimum conductivity is Cahill's estimate of what vibrations alone would carry in the same solid fully disordered, at high temperature, and isn't the crystal's.", "An elastically stable crystal can still have unstable vibrations.", "The values leave out spin–orbit coupling.", "The remaining notes are on the crystal's structure and ground state.", "The gap of an oxide of Zn, Cd, In or tetravalent Sn in r²SCAN is often half the real one."], "caution": "The crystal's structure or ground state is in some doubt; see the notes after the results.", "values": {"bulk_modulus_GPa": 192, "shear_modulus_GPa": 88.5, "young_modulus_GPa": 230, "poisson_ratio": 0.3, "elastically_stable": true, "elastic_constants_GPa": {"C11": 361, "C12": 172, "C13": 123, "C33": 233, "C44": 86.9, "C14": -3.9}, "density_g_per_cm3": 6.76, "hydrostatic_bulk_modulus_GPa": 185, "bulk_modulus_bounds_GPa": [185, 199], "shear_modulus_bounds_GPa": [87.7, 89.4], "universal_anisotropy_index": 0.17, "bulk_over_shear_modulus": 2.17, "young_moduli_along_x_y_z_GPa": [257, 257, 176], "linear_compressibilities_along_x_y_z_per_TPa": [1.17, 1.17, 3.05], "longitudinal_sound_speed_km_per_s": 6.78, "transverse_sound_speed_km_per_s": 3.62, "mean_sound_speed_km_per_s": 4.04, "debye_temperature_K": 535, "minimum_lattice_thermal_conductivity_W_per_m_K": 1.5}, "structure": {"cell": {"a": 5.306, "c": 14.04}, "sites": [["Zn", "6a", 0, 0, 0.25], ["Sn", "6b", 0, 0, 0], ["O", "18e", 0.3611, 0, 0.25]], "relaxed_in": "r²SCAN", "starting_structure": "a calculated one from the Open Quantum Materials Database"}, "ground_state": {"method": "r²SCAN", "program": "dft", "energy_above_hull_meV_per_atom": 50, "magnetic_order": "none"}, "notes_on_the_results": {"notes": ["The remaining notes are on the crystal's structure and ground state.", "Another structure of this formula, one from the Materials Project in space group R3c, lies 18 meV per atom below the crystal."]}, "run_times": {"this_property": ["r²SCAN relaxation in a fixed cell for the elastic constants, 4 runs (10 atoms, 196 k-points, 4 steps): 7 to 11 s each on 16 vCPUs (AMD EPYC), summing to 35 s."]}}